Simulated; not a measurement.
{"formula": "Li2AgLaBr6", "space_group": "R3", "property": "electric field gradients and quadrupole couplings", "method": {"name": "r²SCAN+rVV10", "program": "dft", "known_error": "In our tests on 74 crystals, 83 quadrupole couplings of various elements lay typically 10% from the measured ones, and within 25% four times in five, though small ones can be far off."}, "notes": ["The gradients are for atoms at rest. Vzz is the tensor's principal value of largest size. A coupling is the size of eQVzz/h, for the isotope's tabulated quadrupole moment Q (Stone, IAEA, INDC(NDS)-0833, 2021). A site's number counts its element's sites in the structure's order.", "The remaining notes are on the crystal's structure and ground state.", "r²SCAN+rVV10 puts Cu's and Ag's filled d levels too high, so such a compound's gap is typically 1 to 2 eV too narrow, and can close."], "caution": "Some of these results are doubtful; see the notes after them.", "values": {"sites": {"Li1": {"Vzz_1e21_V_per_m2": -0.007, "asymmetry": 0.0, "isotope": "7Li", "quadrupole_coupling_size_MHz": 0.0067, "highest_NQR_line_MHz": 0.0034}, "Li2": {"Vzz_1e21_V_per_m2": 0.016, "asymmetry": 0.0, "isotope": "7Li", "quadrupole_coupling_size_MHz": 0.015, "highest_NQR_line_MHz": 0.008}, "Ag": {"Vzz_1e21_V_per_m2": 2.41, "asymmetry": 0.0}, "La": {"Vzz_1e21_V_per_m2": 3.83, "asymmetry": 0.0, "isotope": "139La", "quadrupole_coupling_size_MHz": 19.1, "highest_NQR_line_MHz": 4.09}, "Br1": {"Vzz_1e21_V_per_m2": 8.92, "asymmetry": 0.82, "Vzz_axis": "at 66° to its shortest bond (to Li)", "isotope": "79Br", "quadrupole_coupling_size_MHz": 66.6, "highest_NQR_line_MHz": 36.8}, "Br2": {"Vzz_1e21_V_per_m2": -5.72, "asymmetry": 0.86, "Vzz_axis": "at 84° to its shortest bond (to Li)", "isotope": "79Br", "quadrupole_coupling_size_MHz": 42.7, "highest_NQR_line_MHz": 23.9}}}, "structure": {"cell": {"a": 7.049, "c": 19.056}, "sites": [["Li", "3a", 0, 0, 0], ["Li", "3a", 0, 0, 0.4969], ["Ag", "3a", 0, 0, 0.2038], ["La", "3a", 0, 0, 0.694], ["Br", "9b", 0.0041, 0.6366, 0.257], ["Br", "9b", 0.0106, 0.3786, 0.7597]], "relaxed_in": "r²SCAN+rVV10", "starting_structure": "a calculated one from the Alexandria database"}, "ground_state": {"method": "r²SCAN+rVV10", "program": "dft", "energy_above_hull_meV_per_atom": 60, "magnetic_order": "none"}, "notes_on_the_results": {"notes": ["By Löwdin's projections, Br1's p orbital along the axis of Vzz holds 1.79 electrons, and the two across it 1.87 each on average; Br2's p orbital along the axis of Vzz holds 1.88 electrons, and the two across it 1.83 each on average. These counts move charge from anions to cations, so they compare only between sites with like neighbours, and to about 0.03 electron. In our tests an imbalance of under 0.2 electron followed the gradient poorly.", "Where the asymmetry is near 1, Vzz's sign and axis say little."]}, "run_times": {"this_property": ["r²SCAN+rVV10 single point with electric field gradients (10 atoms, 162 k-points): 51 s on 4 vCPUs (Intel Xeon).", "r²SCAN+rVV10 single point (10 atoms, 162 k-points): 56 s on 4 vCPUs (Intel Xeon).", "Together these used 7.1 vCPU-minutes."]}}